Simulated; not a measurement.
{"series": "interstitial O beside site 122 in a stack of amorphous Al₂O₃ on amorphous InGaZnO₄, and in stacks made from the same glass, by the channel's share of In among In and Ga", "what_changes": "the channel's share of In among In and Ga, and with it the glass's own bonds and built-in field, as it rearranged when its cations were replaced. So a change between members is partly an accident of this small cell, and needn't have the sign of the mean over a film", "about": "These values are gathered from the members' own records, and the series may have further members that aren't given here. A pair of members is compared in the methods that have both. The methods disagree on it if two put it in opposite orders, each by more than any stated margin, and it's otherwise too close to tell if one is within that margin. Signs are counted likewise. A percentage is null where the mean size is within the margin. Agreement between methods doesn't show that they're right.", "quantities": [{"quantity": "the formation energy of charge +1, in eV, with atoms exchanged with their elements and the Fermi level at the valence edge that each member names"}, {"quantity": "the formation energy of charge −1, in eV, with atoms exchanged with their elements and the Fermi level at the valence edge that each member names"}, {"quantity": "the formation energy of charge −2, in eV, with atoms exchanged with their elements and the Fermi level at the valence edge that each member names"}, {"quantity": "the formation energy of charge 0, in eV, with atoms exchanged with their elements"}, {"quantity": "the level +1/0, in eV over the valence edge that each member names", "methods_and_checks": ["Plane-wave PAW DFT, with waves that fade out about a cutoff of 510 eV and end at 561, the one k-point (¼, ¼, ¼) and 0.01 eV of Gaussian smearing. The meta-GGA r²SCAN and the screened hybrid HSE06 each relaxed all the atoms, at a fixed lattice. Each cell is a periodic stack of 200 to 350 atoms or so, and a charge's images are corrected for in a model of layered dielectrics. Each charge has the lowest form that a search found near that site with the charge kept at the defect. Where a level lies outside the stack's gap, one of its charges is only metastable, and may lie several eV over a form that gives its carrier to the bands. A layer's band edges are calculated apart, in the same functional on a k-mesh, and lined up by the potential at its inner atoms. They are the bulk material's, and lack a thin layer's confinement, though a monolayer's are those of the lone sheet. A crystal's have r²SCAN's shift from spin–orbit coupling, which nothing else has, and a glass's lie in the tails of its bands. Against 10 measured levels of dangling bonds at Si and SiC under SiO₂, HSE06 was 0.58 eV off on average (28% of the gap). That failed our check, as it did no better between like cases than predicting no change. On Si its +1/0 levels were on average 0.31 eV too low (28%), and its 0/−1 levels 0.13 eV too high (12%). On SiC those of a C adatom over a second-layer C, which may not be the measured centre, were 2.01 eV too high (62%). Against 46 measured levels of main-group defects in bulk crystals, placed in the middle of such stacks' channels, HSE06 gave a value for 43, and was 0.13 eV off on average (7% of the gap). That missed our marks, but beat predicting no change between like cases. Against 24 measured levels of transition metals placed likewise, HSE06 was 0.18 eV off on average (13% of the gap). That passed our check. Against 9 measured levels in insulators, which are less surely assigned, HSE06 gave a value for 7, and was 0.54 eV off on average (8% of the insulator's calculated gap), mostly too low. That missed our marks, but beat predicting no change between like cases. Against 36 measured valence offsets at insulators, HSE06 was 0.73 eV off on average (36% of their size), mostly too low. That missed our marks, but beat predicting no change between like cases. HSE06's isotropic hyperfine couplings were a median of 22% from 9 measured ones. That missed our marks, but beat predicting no change between like cases."], "members": [{"member": "25%: interstitial O, in charge +1, 2.7 Å into the amorphous Al₂O₃ from interface 1, amorphous InGa₃Zn₂O₈ under amorphous Al₂O₃; in charge 0, 3.6 Å into the amorphous Al₂O₃ from interface 1, amorphous InGa₃Zn₂O₈ under amorphous Al₂O₃ (started beside O122), from the valence edge of amorphous InGa₃Zn₂O₈", "HSE06": 1.0, "HISS": 1.52, "TASK": -0.18, "r²SCAN": 0.09}, {"member": "50%: interstitial O, in charge +1, 2.3 Å into the amorphous Al₂O₃ from interface 1, amorphous InGaZnO₄ under amorphous Al₂O₃; in charge 0, 2.3 Å into the amorphous Al₂O₃ from interface 1, amorphous InGaZnO₄ under amorphous Al₂O₃ (started beside O122), from the valence edge of amorphous InGaZnO₄", "note": "In HSE06 these atoms have left their sites in the clean stack, by up to 1.6 Å: in charge 0, −1 and −2, Al157. The energies and levels of such a charge include that rearrangement. In charge 0 the atoms ended in different forms in HSE06 and r²SCAN, so part of their difference is one of structure. In HSE06's charge −2 the added atom has displaced one of the stack's own, which leaves O122 as the interstitial. In HSE06's charge −1 the added atom has pushed one of the stack's own over 2 Å away. The place given is the added atom's, and the trap may lie several Å from it. A cell of twice the area moves HSE06's energy of charge −1 by +0.15 eV and −2 by +0.25 eV, so the values aren't converged to better than that. In a cell of twice the area, charge 0 and −2 relaxed to other bonds, which is part of its change there.", "HSE06": 1.05, "HISS": 1.52, "TASK": 0.06, "r²SCAN": 0.1}, {"member": "75%: interstitial O, in charge +1, 2.4 Å into the amorphous Al₂O₃ from interface 1, amorphous In₃GaZn₂O₈ under amorphous Al₂O₃; in charge 0, 2.2 Å into the amorphous Al₂O₃ from interface 1, amorphous In₃GaZn₂O₈ under amorphous Al₂O₃ (started beside O122), from the valence edge of amorphous In₃GaZn₂O₈", "note": "In HSE06's charge −2 the added atom has displaced one of the stack's own, which leaves O122 as the interstitial. A cell of twice the area moves HSE06's energy of charge −1 by -0.15 eV, so the values aren't converged to better than that.", "HSE06": 1.17, "HISS": 1.62, "TASK": 0.16, "r²SCAN": 0.28}], "agreement": {"margin": 0.05, "HISS against HSE06": {"on_each_member's_sign": {"agree": 3, "disagree": 0}, "on_each_pair's_order": {"agree": 2, "disagree": 0, "too_close_to_tell": 1}, "mean_difference": 0.48, "mean_absolute_difference_as_percent_of_the_mean_size": 44.7, "mean_absolute_difference_in_changes_between_members_as_percent_of_their_mean_size": 41.2}, "TASK against HSE06": {"on_each_member's_sign": {"agree": 2, "disagree": 1}, "on_each_pair's_order": {"agree": 2, "disagree": 0, "too_close_to_tell": 1}, "mean_difference": -1.06, "mean_absolute_difference_as_percent_of_the_mean_size": 98.8, "mean_absolute_difference_in_changes_between_members_as_percent_of_their_mean_size": 111.8}, "r²SCAN against HSE06": {"on_each_member's_sign": {"agree": 3, "disagree": 0}, "on_each_pair's_order": {"agree": 2, "disagree": 0, "too_close_to_tell": 1}, "mean_difference": -0.917, "mean_absolute_difference_as_percent_of_the_mean_size": 85.4, "mean_absolute_difference_in_changes_between_members_as_percent_of_their_mean_size": 35.3}}}, {"quantity": "the level 0/−1, in eV over the valence edge that each member names", "methods_and_checks": ["Plane-wave PAW DFT, with waves that fade out about a cutoff of 510 eV and end at 561, the one k-point (¼, ¼, ¼) and 0.01 eV of Gaussian smearing. The meta-GGA r²SCAN and the screened hybrid HSE06 each relaxed all the atoms, at a fixed lattice. Each cell is a periodic stack of 200 to 350 atoms or so, and a charge's images are corrected for in a model of layered dielectrics. Each charge has the lowest form that a search found near that site with the charge kept at the defect. Where a level lies outside the stack's gap, one of its charges is only metastable, and may lie several eV over a form that gives its carrier to the bands. A layer's band edges are calculated apart, in the same functional on a k-mesh, and lined up by the potential at its inner atoms. They are the bulk material's, and lack a thin layer's confinement, though a monolayer's are those of the lone sheet. A crystal's have r²SCAN's shift from spin–orbit coupling, which nothing else has, and a glass's lie in the tails of its bands. Against 10 measured levels of dangling bonds at Si and SiC under SiO₂, HSE06 was 0.58 eV off on average (28% of the gap). That failed our check, as it did no better between like cases than predicting no change. On Si its +1/0 levels were on average 0.31 eV too low (28%), and its 0/−1 levels 0.13 eV too high (12%). On SiC those of a C adatom over a second-layer C, which may not be the measured centre, were 2.01 eV too high (62%). Against 46 measured levels of main-group defects in bulk crystals, placed in the middle of such stacks' channels, HSE06 gave a value for 43, and was 0.13 eV off on average (7% of the gap). That missed our marks, but beat predicting no change between like cases. Against 24 measured levels of transition metals placed likewise, HSE06 was 0.18 eV off on average (13% of the gap). That passed our check. Against 9 measured levels in insulators, which are less surely assigned, HSE06 gave a value for 7, and was 0.54 eV off on average (8% of the insulator's calculated gap), mostly too low. That missed our marks, but beat predicting no change between like cases. Against 36 measured valence offsets at insulators, HSE06 was 0.73 eV off on average (36% of their size), mostly too low. That missed our marks, but beat predicting no change between like cases. HSE06's isotropic hyperfine couplings were a median of 22% from 9 measured ones. That missed our marks, but beat predicting no change between like cases."], "members": [{"member": "25%: interstitial O, in charge 0, 3.6 Å into the amorphous Al₂O₃ from interface 1, amorphous InGa₃Zn₂O₈ under amorphous Al₂O₃; in charge −1, 3.0 Å into the amorphous Al₂O₃ from interface 1, amorphous InGa₃Zn₂O₈ under amorphous Al₂O₃ (started beside O122), from the valence edge of amorphous InGa₃Zn₂O₈", "note": "In HSE06 these two charges are never the lowest together.", "HSE06": 2.26, "HISS": 2.86, "TASK": 1.03, "r²SCAN": 1.12}, {"member": "50%: interstitial O, in charge 0, 2.3 Å into the amorphous Al₂O₃ from interface 1, amorphous InGaZnO₄ under amorphous Al₂O₃; in charge −1, 2.1 Å into the amorphous Al₂O₃ from interface 1, amorphous InGaZnO₄ under amorphous Al₂O₃ (started beside O122), from the valence edge of amorphous InGaZnO₄", "note": "In HSE06 these two charges are never the lowest together. In HSE06 these atoms have left their sites in the clean stack, by up to 1.6 Å: in charge 0, −1 and −2, Al157. The energies and levels of such a charge include that rearrangement. In charge 0 the atoms ended in different forms in HSE06 and r²SCAN, so part of their difference is one of structure. In HSE06's charge −2 the added atom has displaced one of the stack's own, which leaves O122 as the interstitial. In HSE06's charge −1 the added atom has pushed one of the stack's own over 2 Å away. The place given is the added atom's, and the trap may lie several Å from it. A cell of twice the area moves HSE06's energy of charge −1 by +0.15 eV and −2 by +0.25 eV, so the values aren't converged to better than that. In a cell of twice the area, charge 0 and −2 relaxed to other bonds, which is part of its change there.", "HSE06": 1.75, "HISS": 2.33, "TASK": 0.59, "r²SCAN": 0.67}, {"member": "75%: interstitial O, in charge 0, 2.2 Å into the amorphous Al₂O₃ from interface 1, amorphous In₃GaZn₂O₈ under amorphous Al₂O₃; in charge −1, 1.9 Å into the amorphous Al₂O₃ from interface 1, amorphous In₃GaZn₂O₈ under amorphous Al₂O₃ (started beside O122), from the valence edge of amorphous In₃GaZn₂O₈", "note": "In HSE06's charge −2 the added atom has displaced one of the stack's own, which leaves O122 as the interstitial. A cell of twice the area moves HSE06's energy of charge −1 by -0.15 eV, so the values aren't converged to better than that.", "HSE06": 2.0, "HISS": 2.35, "TASK": 1.06, "r²SCAN": 0.9}], "agreement": {"margin": 0.05, "HISS against HSE06": {"on_each_member's_sign": {"agree": 3, "disagree": 0}, "on_each_pair's_order": {"agree": 2, "disagree": 0, "too_close_to_tell": 1}, "mean_difference": 0.51, "mean_absolute_difference_as_percent_of_the_mean_size": 25.5, "mean_absolute_difference_in_changes_between_members_as_percent_of_their_mean_size": 49.0}, "TASK against HSE06": {"on_each_member's_sign": {"agree": 3, "disagree": 0}, "on_each_pair's_order": {"agree": 2, "disagree": 0, "too_close_to_tell": 1}, "mean_difference": -1.11, "mean_absolute_difference_as_percent_of_the_mean_size": 55.4, "mean_absolute_difference_in_changes_between_members_as_percent_of_their_mean_size": 56.9}, "r²SCAN against HSE06": {"on_each_member's_sign": {"agree": 3, "disagree": 0}, "on_each_pair's_order": {"agree": 3, "disagree": 0}, "mean_difference": -1.11, "mean_absolute_difference_as_percent_of_the_mean_size": 55.2, "mean_absolute_difference_in_changes_between_members_as_percent_of_their_mean_size": 11.8}}}, {"quantity": "the level 0/−2, in eV over the valence edge that each member names", "methods_and_checks": ["Plane-wave PAW DFT, with waves that fade out about a cutoff of 510 eV and end at 561, the one k-point (¼, ¼, ¼) and 0.01 eV of Gaussian smearing. The meta-GGA r²SCAN and the screened hybrid HSE06 each relaxed all the atoms, at a fixed lattice. Each cell is a periodic stack of 200 to 350 atoms or so, and a charge's images are corrected for in a model of layered dielectrics. Each charge has the lowest form that a search found near that site with the charge kept at the defect. Where a level lies outside the stack's gap, one of its charges is only metastable, and may lie several eV over a form that gives its carrier to the bands. A layer's band edges are calculated apart, in the same functional on a k-mesh, and lined up by the potential at its inner atoms. They are the bulk material's, and lack a thin layer's confinement, though a monolayer's are those of the lone sheet. A crystal's have r²SCAN's shift from spin–orbit coupling, which nothing else has, and a glass's lie in the tails of its bands. Against 10 measured levels of dangling bonds at Si and SiC under SiO₂, HSE06 was 0.58 eV off on average (28% of the gap). That failed our check, as it did no better between like cases than predicting no change. On Si its +1/0 levels were on average 0.31 eV too low (28%), and its 0/−1 levels 0.13 eV too high (12%). On SiC those of a C adatom over a second-layer C, which may not be the measured centre, were 2.01 eV too high (62%). Against 46 measured levels of main-group defects in bulk crystals, placed in the middle of such stacks' channels, HSE06 gave a value for 43, and was 0.13 eV off on average (7% of the gap). That missed our marks, but beat predicting no change between like cases. Against 24 measured levels of transition metals placed likewise, HSE06 was 0.18 eV off on average (13% of the gap). That passed our check. Against 9 measured levels in insulators, which are less surely assigned, HSE06 gave a value for 7, and was 0.54 eV off on average (8% of the insulator's calculated gap), mostly too low. That missed our marks, but beat predicting no change between like cases. Against 36 measured valence offsets at insulators, HSE06 was 0.73 eV off on average (36% of their size), mostly too low. That missed our marks, but beat predicting no change between like cases. HSE06's isotropic hyperfine couplings were a median of 22% from 9 measured ones. That missed our marks, but beat predicting no change between like cases."], "members": [{"member": "25%: interstitial O, in charge 0, 3.6 Å into the amorphous Al₂O₃ from interface 1, amorphous InGa₃Zn₂O₈ under amorphous Al₂O₃; in charge −2, 3.3 Å into the amorphous Al₂O₃ from interface 1, amorphous InGa₃Zn₂O₈ under amorphous Al₂O₃ (started beside O122), from the valence edge of amorphous InGa₃Zn₂O₈", "HSE06": 2.16, "HISS": 2.73, "TASK": 1.19, "r²SCAN": 1.27}, {"member": "50%: interstitial O, in charge 0, 2.3 Å into the amorphous Al₂O₃ from interface 1, amorphous InGaZnO₄ under amorphous Al₂O₃; in charge −2, 3.3 Å into the amorphous Al₂O₃ from interface 1, amorphous InGaZnO₄ under amorphous Al₂O₃ (started beside O122), from the valence edge of amorphous InGaZnO₄", "note": "In HSE06 these atoms have left their sites in the clean stack, by up to 1.6 Å: in charge 0, −1 and −2, Al157. The energies and levels of such a charge include that rearrangement. In charge 0 the atoms ended in different forms in HSE06 and r²SCAN, so part of their difference is one of structure. In HSE06's charge −2 the added atom has displaced one of the stack's own, which leaves O122 as the interstitial. In HSE06's charge −1 the added atom has pushed one of the stack's own over 2 Å away. The place given is the added atom's, and the trap may lie several Å from it. A cell of twice the area moves HSE06's energy of charge −1 by +0.15 eV and −2 by +0.25 eV, so the values aren't converged to better than that. In a cell of twice the area, charge 0 and −2 relaxed to other bonds, which is part of its change there.", "HSE06": 1.58, "HISS": 2.03, "TASK": 0.65, "r²SCAN": 0.72}], "agreement": {"margin": 0.05, "HISS against HSE06": {"on_each_member's_sign": {"agree": 2, "disagree": 0}, "on_each_pair's_order": {"agree": 1, "disagree": 0}, "mean_difference": 0.51, "mean_absolute_difference_as_percent_of_the_mean_size": 27.3, "mean_absolute_difference_in_changes_between_members_as_percent_of_their_mean_size": 20.7}, "TASK against HSE06": {"on_each_member's_sign": {"agree": 2, "disagree": 0}, "on_each_pair's_order": {"agree": 1, "disagree": 0}, "mean_difference": -0.95, "mean_absolute_difference_as_percent_of_the_mean_size": 50.8, "mean_absolute_difference_in_changes_between_members_as_percent_of_their_mean_size": 6.9}, "r²SCAN against HSE06": {"on_each_member's_sign": {"agree": 2, "disagree": 0}, "on_each_pair's_order": {"agree": 1, "disagree": 0}, "mean_difference": -0.875, "mean_absolute_difference_as_percent_of_the_mean_size": 46.8, "mean_absolute_difference_in_changes_between_members_as_percent_of_their_mean_size": 5.2}}}, {"quantity": "the level −1/−2, in eV over the valence edge that each member names", "methods_and_checks": ["Plane-wave PAW DFT, with waves that fade out about a cutoff of 510 eV and end at 561, the one k-point (¼, ¼, ¼) and 0.01 eV of Gaussian smearing. The meta-GGA r²SCAN and the screened hybrid HSE06 each relaxed all the atoms, at a fixed lattice. Each cell is a periodic stack of 200 to 350 atoms or so, and a charge's images are corrected for in a model of layered dielectrics. Each charge has the lowest form that a search found near that site with the charge kept at the defect. Where a level lies outside the stack's gap, one of its charges is only metastable, and may lie several eV over a form that gives its carrier to the bands. A layer's band edges are calculated apart, in the same functional on a k-mesh, and lined up by the potential at its inner atoms. They are the bulk material's, and lack a thin layer's confinement, though a monolayer's are those of the lone sheet. A crystal's have r²SCAN's shift from spin–orbit coupling, which nothing else has, and a glass's lie in the tails of its bands. Against 10 measured levels of dangling bonds at Si and SiC under SiO₂, HSE06 was 0.58 eV off on average (28% of the gap). That failed our check, as it did no better between like cases than predicting no change. On Si its +1/0 levels were on average 0.31 eV too low (28%), and its 0/−1 levels 0.13 eV too high (12%). On SiC those of a C adatom over a second-layer C, which may not be the measured centre, were 2.01 eV too high (62%). Against 46 measured levels of main-group defects in bulk crystals, placed in the middle of such stacks' channels, HSE06 gave a value for 43, and was 0.13 eV off on average (7% of the gap). That missed our marks, but beat predicting no change between like cases. Against 24 measured levels of transition metals placed likewise, HSE06 was 0.18 eV off on average (13% of the gap). That passed our check. Against 9 measured levels in insulators, which are less surely assigned, HSE06 gave a value for 7, and was 0.54 eV off on average (8% of the insulator's calculated gap), mostly too low. That missed our marks, but beat predicting no change between like cases. Against 36 measured valence offsets at insulators, HSE06 was 0.73 eV off on average (36% of their size), mostly too low. That missed our marks, but beat predicting no change between like cases. HSE06's isotropic hyperfine couplings were a median of 22% from 9 measured ones. That missed our marks, but beat predicting no change between like cases."], "members": [{"member": "25%: interstitial O, in charge −1, 3.0 Å into the amorphous Al₂O₃ from interface 1, amorphous InGa₃Zn₂O₈ under amorphous Al₂O₃; in charge −2, 3.3 Å into the amorphous Al₂O₃ from interface 1, amorphous InGa₃Zn₂O₈ under amorphous Al₂O₃ (started beside O122), from the valence edge of amorphous InGa₃Zn₂O₈", "note": "In HSE06 these two charges are never the lowest together.", "HSE06": 2.06, "HISS": 2.6, "TASK": 1.34, "r²SCAN": 1.43}, {"member": "50%: interstitial O, in charge −1, 2.1 Å into the amorphous Al₂O₃ from interface 1, amorphous InGaZnO₄ under amorphous Al₂O₃; in charge −2, 3.3 Å into the amorphous Al₂O₃ from interface 1, amorphous InGaZnO₄ under amorphous Al₂O₃ (started beside O122), from the valence edge of amorphous InGaZnO₄", "note": "In HSE06 these two charges are never the lowest together. In HSE06 these atoms have left their sites in the clean stack, by up to 1.6 Å: in charge 0, −1 and −2, Al157. The energies and levels of such a charge include that rearrangement. In charge 0 the atoms ended in different forms in HSE06 and r²SCAN, so part of their difference is one of structure. In HSE06's charge −2 the added atom has displaced one of the stack's own, which leaves O122 as the interstitial. In HSE06's charge −1 the added atom has pushed one of the stack's own over 2 Å away. The place given is the added atom's, and the trap may lie several Å from it. A cell of twice the area moves HSE06's energy of charge −1 by +0.15 eV and −2 by +0.25 eV, so the values aren't converged to better than that. In a cell of twice the area, charge 0 and −2 relaxed to other bonds, which is part of its change there.", "HSE06": 1.41, "HISS": 1.74, "TASK": 0.7, "r²SCAN": 0.77}, {"member": "75%: interstitial O, in charge −1, 1.9 Å into the amorphous Al₂O₃ from interface 1, amorphous In₃GaZn₂O₈ under amorphous Al₂O₃; in charge −2, 3.4 Å into the amorphous Al₂O₃ from interface 1, amorphous In₃GaZn₂O₈ under amorphous Al₂O₃ (started beside O122), from the valence edge of amorphous In₃GaZn₂O₈", "note": "In HSE06's charge −2 the added atom has displaced one of the stack's own, which leaves O122 as the interstitial. A cell of twice the area moves HSE06's energy of charge −1 by -0.15 eV, so the values aren't converged to better than that."}]}]}